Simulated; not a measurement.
{"formula": "Ba2CaWO6", "space_group": "I4/m", "property": "point defect", "of": {"defect": "O vacancy", "site": ["O", "4e", 0, 0, 0.2716]}, "method": {"name": "HSE06 supercell at one k-point, with the atoms held where r²SCAN left them after a search in PBEsol, and corrected for its size, with a higher spin's energy counted from its closed shell's by a second code", "program": "VASP 6.6.1, with our DFT code for the band gap and the permittivities, our DFT code for the energy of a higher spin against its closed shell, and pydefect 0.10.1 for the correction", "known_error": "Seven anion vacancies' levels were 0.5 eV from measured ones on average. None of those checks against measurement had a state whose energy was counted from its closed shell's by a second code, as one is here."}, "notes": ["The remaining notes are on the crystal's structure and ground state.", "In a wide-gap oxide of Ti, V, Nb, Ta, Mo or W, the gap in r²SCAN is typically 0 to 15% below the measured edge of absorption, by our tests."], "caution": "Some of these results are doubtful; see the notes after them.", "structure": {"cell": {"a": 5.928, "c": 8.44}, "sites": [["Ba", "4d", 0, 0.5, 0.25], ["Ca", "2a", 0, 0, 0], ["W", "2b", 0, 0, 0.5], ["O", "4e", 0, 0, 0.2716], ["O", "8h", 0.2442, 0.2998, 0]], "relaxed_in": "r²SCAN", "starting_structure": "a measured one from the Crystallography Open Database"}, "values": {"host_band_gap_eV": 4.33, "stable_charges": [2, 1, 0], "further_charges_may_be_stable": true, "transition_levels": [{"charges": "+2/+1", "above_valence_band_eV": 3.73, "below_conduction_band_eV": 0.6}, {"charges": "+1/0", "above_valence_band_eV": 3.93, "below_conduction_band_eV": 0.39}]}, "ground_state": {"method": "r²SCAN", "program": "our DFT code", "energy_above_hull_meV_per_atom": 0, "magnetic_order": "none"}, "notes_on_the_results": {"notes": ["Charges from +2 to 0 were calculated, in a supercell of 60 atoms whose images lie 10.3 Å apart. There, at one mean-value k-point, away from Γ, VASP relaxed eight defect structures with PBEsol, and then, with r²SCAN, the best at each charge that the defect held. A relaxation stops, often at its first step in the second functional, once it is predicted to gain under 4 meV more in the first or 8 meV in the second, and that gain is counted. One that runs out of steps may have up to 50 meV left. The size correction (after Kumagai and Oba) uses a static permittivity of 24 to 27 by axis. Of two sites it is on the one that is lowest at a charge of +2, by 0.02 eV in PBEsol. Its other charges were started only there, and on another site its levels may differ.", "VASP then ran HSE06 on four of the defect's structures and on the perfect cell, with the atoms held. Those are the states that were stable in r²SCAN or might become so, and the hybrid hasn't tested any other charge. The valence-band top is the perfect cell's highest level, moved by r²SCAN's step from its k-point to the true top, and the gap of 4.3 eV is HSE06's by our DFT code. These values leave out spin–orbit coupling, which narrows the ground state's gap by 0.02 eV.", "As the Fermi level rises through the gap, the defect's charge goes from +2 to +1, then 0. (+2/+1) lies 3.73 eV above the valence-band top and 0.60 eV below the conduction-band bottom. (+1/0) lies 3.93 eV above the valence-band top and 0.39 eV below the conduction-band bottom. No negative state was found to be stable in the gap.", "Counting from the valence-band top, the study from r²SCAN's energies, in the same gap, has (+2/+1) at 3.47 eV; (+1/0) unsettled at 4.19 eV. That study's energy at a charge of +1 isn't plain r²SCAN's, whose self-interaction tends to spread a carrier. The trapped electron's energy is taken from its orbital, as calculated in the same structure without that carrier.", "At a charge of +2, its nearest W (at first 1.93 Å away) moves about 0.1 Å outwards, and its nearest Ca (at first 2.29 Å away) moves about 0.05 Å outwards. At a charge of +1, with one unpaired electron and 47% of the atoms' spin on one W, its nearest W (at first 1.93 Å away) moves about 0.05 Å outwards, and its nearest Ca (at first 2.29 Å away) moves by under 0.05 Å on average. At a charge of 0, with two unpaired electrons and 50% of the atoms' spin on one W, its nearest W (at first 1.93 Å away) moves by under 0.05 Å on average, and its nearest Ca (at first 2.29 Å away) moves by under 0.05 Å on average.", "Where a closed shell's last filled and first empty orbitals lay close in energy and were at least partly localised, our DFT code relaxed it in r²SCAN both without spin and as a triplet. For the charge of 0, where they lay 0.75 eV apart, the triplet was then relaxed in VASP too, and there it lies 0.03 eV lower than the closed shell, and so takes its place. So the spin at 0 is unsure in r²SCAN. Our DFT code then ran HSE06 on both spins, each held at its own structure in r²SCAN. The higher spin's energy is VASP's for the closed shell plus our DFT code's difference, and its atoms' spins are our DFT code's, by Hirshfeld's partition. In HSE06 the triplet at 0 is 0.07 eV lower than the closed shell, and takes its place. That is too near for HSE06 to settle the spin. No state with opposed spins and no net moment was sought.", "With self-interaction taken out, the study in r²SCAN traps an electron 0.85 eV from the conduction-band bottom, at a charge of +1. Methods can differ by half an eV or more on such a carrier, even on one structure.", "No run was made at a negative charge, since the search stops where PBEsol shows no level of the defect's own for more electrons, so such a state isn't ruled out.", "Each charge's spin was chosen at a k-point that splits degenerate levels, and in PBEsol unless another came close there or a triplet was run as above, so a higher one may be the true one.", "The charge +1 is stable by only 0.10 eV, which is within this method's error, so it may not be stable at all. In such a compound of W, HSE06's gap may be too wide as well as too narrow, and the levels' depths err with it."]}, "run_times": {"this_property": ["Our DFT code, HSE06 single point with band energies (10 atoms, 4×4×4 k-mesh, bands at 1 k-point): 28 s on 16 vCPUs (AMD EPYC).", "Our DFT code, r²SCAN single point with band energies (10 atoms, 5×5×5 k-mesh, bands at 4 k-points): 5 s on 4 vCPUs (AMD EPYC).", "Our DFT code, r²SCAN DFPT Γ-point phonons, permittivity and Born charges with their ground state (10 atoms, 4×4×4 k-mesh, further k-points of its own for the field's response): 15 s on 16 vCPUs (AMD EPYC).", "pydefect, finite-size charge corrections, 13 runs: 2 to 3 s each on 4 vCPUs, summing to 29 s.", "Our DFT code, r²SCAN relaxation of a supercell's atoms, to compare its spins, 2 runs (59 atoms, 1 k-point): 2.5 min (3 steps) and 16 min (spin-polarised, 8 steps) on 4 vCPUs (Intel Xeon).", "Our DFT code, HSE06 single point of a supercell, to compare its spins, 2 runs (59 atoms, 1 k-point): 4.8 min and 9.0 min (spin-polarised) on 4 vCPUs (Intel Xeon).", "Its runs, timed or not, include those on the perfect crystal, and the semilocal search for the defect's structures."]}}